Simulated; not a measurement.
{"formula": "Sr2CuAsN", "space_group": "P2_1/m", "property": "orbital make-up of the electronic states", "method": {"name": "r²SCAN, with Löwdin's projections of the states", "program": "our DFT code", "known_error": "In our tests on 61 crystals, our DFT code and VASP agreed within 0.05 eV on a centre and 1 point on a share nine times in ten, but another choice of orbitals often changes a share by 10 to 60% of itself, and typically moves a centre by 0.1 eV, or by 0.3 for an early metal's d and 0.7 for a metal's p."}, "notes": ["Our DFT code projects the states on free atoms' orbitals, made orthogonal by Löwdin's method, and our own script averages over energy, so counts and shares are approximate.", "A shell's centre is the mean energy of the middle 80% of its filled states, over all its element's atoms, and its marks are the means around their 10% and 90% points. Its count includes its share of the bonds, so a formally empty shell has one too.", "What a shell has below the lowest energy that is counted, as in the 2s bands of N, O and F, is left out, so its count can be short.", "Energies are from the Fermi level, and states are counted down to −12 eV, or −17 for As 4s. A shell may have gaps between its marks, so its centre is a mean and needn't be a level. Weight in a distant band can pull a mark far out, and the centre too.", "Densities of states are of both spins, and are converged to about 5%, except beside narrow peaks and in dips. Those at the Fermi level are averaged over about 0.1 eV, so beside a steep edge they take in its tail.", "The rest of the states lies in shells that aren't named, such as most elements' outer s, or in no orbital, as between the atoms. Most metals' empty p shells aren't projected on, so their neighbours' counts and shares take in part of that weight.", "The empty d shell of Sr is projected on for the shares, and not for the counts.", "The d shell of Sr is wide enough to take in part of the neighbours' states, so its weight at the Fermi level can be too high."], "structure": {"cell": {"a": 6.835, "b": 3.847, "c": 8.824, "beta": 109.03}, "sites": [["Sr", "2e", 0.1981, 0.25, 0.3788], ["Sr", "2e", 0.2086, 0.25, 0.9684], ["Cu", "2e", 0.5335, 0.25, 0.7536], ["As", "2e", 0.6851, 0.25, 0.3017], ["N", "2e", 0.8207, 0.25, 0.8287]], "relaxed_in": "r²SCAN", "starting_structure": "a calculated one from the Alexandria database"}, "values": {"filled_shells": {"Cu 3d": {"electrons_per_atom": 9.6, "centre_eV": -2.97, "lower_mark_eV": -3.7, "upper_mark_eV": -1.3}, "As 4s": {"electrons_per_atom": 1.8, "centre_eV": -10.25, "lower_mark_eV": -10.6, "upper_mark_eV": -7.7}, "As 4p": {"electrons_per_atom": 4.5, "centre_eV": -1.95, "lower_mark_eV": -3.9, "upper_mark_eV": -0.4}, "N 2p": {"electrons_per_atom": 4.7, "centre_eV": -1.61, "lower_mark_eV": -3.5, "upper_mark_eV": -0.3}}, "states_at_the_fermi_level_per_eV_per_atom": 0.41, "mean_states_per_eV_per_atom_in_ranges_from_the_fermi_level": {"−1.5 to 0 eV": 0.89, "−0.3 to 0 eV": 0.75, "0 to 0.3 eV": 0.28, "0 to 1.5 eV": 0.13}, "shares_at_the_fermi_level_percent": {"N 2p": 31, "As 4p": 27, "Cu 3d": 21, "Sr 4d": 14, "As 4s": 1, "the rest": 5}, "states_at_the_fermi_level_per_eV_per_atom_of_its_element": {"Sr 4d": 0.14, "Cu 3d": 0.44, "As 4s": 0.025, "As 4p": 0.56, "N 2p": 0.64}}, "ground_state": {"method": "r²SCAN", "program": "our DFT code", "energy_above_hull_meV_per_atom": 59, "magnetic_order": "none"}, "notes_on_the_results": {"notes": ["Within 1.5 eV of the Fermi level the density of states, per eV and atom and averaged over about 0.1 eV, is highest (1.09) at −0.65 eV. It stays above half of that from −1.53 to −0.08 eV, which reaches beyond those 1.5 eV. Within 1.5 eV of the Fermi level it is lowest (0.000) at the upper end of that range."]}, "run_times": {"this_property": ["Our DFT code, r²SCAN single point with density of states, 2 runs (10 atoms, 270 k-points, 1,360-point k-mesh for the density of states): 36 to 47 s each on 16 vCPUs (AMD EPYC).", "Of these, the runs added for the analysis of the shells (methods run: r²SCAN) used 13 vCPU-minutes.", "Of these, the runs added for the analysis of the Fermi level (methods run: r²SCAN) used 9.6 vCPU-minutes.", "A calculation may also rest on runs that weren't added for it."]}}